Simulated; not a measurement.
{"formula": "Na3VB6O13", "space_group": "P2_12_12_1", "property": "relaxed structure and ground state", "method": {"name": "rVV10", "program": "VASP 6.6.1", "in_general": "The crystal is relaxed with density functional theory in VASP, a plane-wave PAW code, using rVV10, a nonlocal van der Waals functional, with spin. DFT starts from a learned potential's guess (PET-MAD or PET-OMat) where that lies near the starting structure, and from the starting structure too where the guess goes far. A few collinear magnetic orders are tried wherever a moment survives, and the relaxation keeps the starting symmetry unless such an order lowers it. All this is at 0 K, for perfectly ordered crystals, without zero-point energy, spin–orbit coupling or a Hubbard U. VASP gives the energies, forces and stresses, and our own optimiser moves the atoms and the cell, with the stress corrected for the finite cutoff."}, "structure": {"cell": {"a": 7.68, "b": 10.269, "c": 12.474}, "sites": [["Na", "4a", 0.1351, 0.0033, 0.0179], ["Na", "4a", 0.233, 0.2893, 0.2655], ["Na", "4a", 0.2441, 0.7267, 0.2637], ["V", "4a", 0.0486, 0.9898, 0.7471], ["B", "4a", 0.036, 0.6301, 0.0792], ["B", "4a", 0.0362, 0.3705, 0.078], ["B", "4a", 0.0921, 0.0014, 0.272], ["B", "4a", 0.1927, 0.2739, 0.5066], ["B", "4a", 0.1958, 0.7262, 0.5054], ["B", "4a", 0.2307, 0.5015, 0.9429], ["O", "4a", 0.0243, 0.8437, 0.8044], ["O", "4a", 0.0273, 0.1175, 0.3089], ["O", "4a", 0.0444, 0.1011, 0.8449], ["O", "4a", 0.0335, 0.8845, 0.3116], ["O", "4a", 0.1037, 0.84, 0.4968], ["O", "4a", 0.1158, 0.5004, 0.0428], ["O", "4a", 0.1112, 0.157, 0.4913], ["O", "4a", 0.1254, 0.5185, 0.8441], ["O", "4a", 0.1501, 0.3857, 0.4493], ["O", "4a", 0.1699, 0.7288, 0.0775], ["O", "4a", 0.1736, 0.2737, 0.081], ["O", "4a", 0.1704, 0.6211, 0.4368], ["O", "4a", 0.2249, 0.0015, 0.1962]], "relaxed_in": "rVV10", "starting_structure": "a measured one from the Crystallography Open Database", "before_relaxation": {"space_group": "P2_12_12_1", "cell": {"a": 7.736, "b": 10.188, "c": 12.57}, "sites": [["Na", "4a", 0.1306, 0.0018, 0.0246], ["Na", "4a", 0.2315, 0.2884, 0.2622], ["Na", "4a", 0.236, 0.721, 0.2615], ["V", "4a", 0.0479, 0.9927, 0.7483], ["B", "4a", 0.0315, 0.6298, 0.0751], ["B", "4a", 0.0324, 0.3701, 0.0746], ["B", "4a", 0.096, 0.0005, 0.2776], ["B", "4a", 0.1987, 0.2742, 0.5053], ["B", "4a", 0.1994, 0.726, 0.5051], ["B", "4a", 0.225, 0.5015, 0.9411], ["O", "4a", 0.0269, 0.8519, 0.8116], ["O", "4a", 0.0315, 0.117, 0.3147], ["O", "4a", 0.0365, 0.1083, 0.8386], ["O", "4a", 0.0358, 0.884, 0.3163], ["O", "4a", 0.108, 0.8393, 0.4981], ["O", "4a", 0.11, 0.4998, 0.0392], ["O", "4a", 0.1118, 0.1585, 0.4954], ["O", "4a", 0.124, 0.5103, 0.8428], ["O", "4a", 0.1614, 0.3841, 0.4459], ["O", "4a", 0.1652, 0.7283, 0.0754], ["O", "4a", 0.1669, 0.2728, 0.077], ["O", "4a", 0.1709, 0.6195, 0.4392], ["O", "4a", 0.2247, 0.0007, 0.2017]]}}, "values": {"volume_Å3_per_atom": 10.69, "density_g_per_cm3": 2.65, "formation_energy_eV_per_atom": -2.489, "band_gap_eV": 3.26, "least_direct_gap_eV": 3.26, "magnetic_order": "none"}, "measured": ["The calculation began from the structure of COD 4502270 (Fan et al., Crystal Growth & Design, 2009, doi:10.1021/cg900877h)."], "notes_on_the_results": {"notes": ["Relaxed Na₃VB₆O₁₃: space group P2_12_12_1, 92 atoms in the primitive cell, 10.69 Å³ per atom, 2.65 g/cm³", "Neighbours: Na1 has 8 O at 2.33 to 2.93 Å [1 more O at 3.24 Å]. Na2 has 7 O (6 at 2.35 to 2.58 and 1 at 2.98 Å) [1 more O at 3.08 Å]. Na3 has 8 O at 2.37 to 2.95 Å [1 more O at 3.31 Å]. V has 4 O (2 at 1.67, 1 at 1.78 and 1 at 1.85 Å) [VO₄ tetrahedron, uneven bonds, angles 104 to 119°]. B1, B2 and B6 have 4 O at 1.44 to 1.53 Å. B3, B4 and B5 have 3 O at 1.37 to 1.39 Å. O1 has 1 V at 1.67 Å and 2 Na at 2.36 and 2.42 Å. O2, O4, O9 and O12 have 2 B at 1.37 to 1.48 Å (121 to 124° apart) and 2 Na at 2.37 to 2.70 Å. O3 has 1 V at 1.67 Å and 3 Na (1 at 2.48, 1 at 2.61 and 1 at 2.98 Å). O5 and O7 have 2 B at 1.37 to 1.46 Å (127 to 128° apart) and 1 Na at 2.57 to 2.58 Å. O6 has 3 B at 1.53 Å. O8 and O13 have 1 B at 1.39 to 1.48 Å, 1 V at 1.78 to 1.85 Å (B–O–V 117 to 157°) and 2 Na (1 at 2.33 to 2.46 and 1 at 2.89 to 2.95 Å). O10 and O11 have 2 B at 1.38 to 1.45 Å (121 to 123° apart) and 2 Na (1 at 2.35 to 2.39 and 1 at 2.90 to 2.93 Å). The shortest Na–B distance is 2.91 Å, Na–V 3.23 Å and Na–Na 3.74 Å.", "DFT ends in this structure both from the starting structure and from a learned potential's guess.", "Formation energy: −2.489 eV per atom, from bcc Na (space group Im-3m), bcc V (space group Im-3m), α-rhombohedral B (space group R-3m) and O₂ molecules.", "Magnetism: no moments survive from a start with parallel spins.", "Band gap (rVV10): 3.26 eV, direct, at Γ."]}, "run_times": {"this_calculation": ["The learned potential PET-OMat, first guess at the structure, which DFT may not use (92 atoms): 46 s on 4 vCPUs (AMD EPYC).", "VASP, rVV10 single point, 3 runs (92 atoms): from 12 min to 16 min (both of those: 8 k-points, spin-polarised, light settings) on 32 vCPUs (AMD EPYC), summing to 44 min.", "The learned potential PET-OMat, finite-difference Hessian to precondition DFT's relaxation, 2 runs (92 atoms): 45 to 62 s each on 4 vCPUs (AMD EPYC).", "VASP, rVV10 relaxation, 2 runs (92 atoms): 29 min (4 k-points, 6 steps) and 51 min (8 k-points, 8 steps) on 32 vCPUs (AMD EPYC).", "VASP, rVV10 single point with band energies (92 atoms, 12 k-points, bands at 49 k-points): 48 min on 32 vCPUs (AMD EPYC).", "Together these used 92 vCPU-hours."]}}